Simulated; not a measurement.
{"formula": "ThRhBi", "space_group": "F-43m", "property": "refractive index and optical absorption", "method": {"name": "r²SCAN+rVV10 by independent particles, moved to HSE06's gap, without excitons, local fields, phonons or spin–orbit coupling", "program": "dft", "known_error": "In our tests on 54 crystals with direct gaps over 1.2 eV, it missed the refractive index measured below the gap by 3% on average, while Abbe numbers were about a quarter too high, and absorption near the edge was often only half the measured."}, "notes": ["The onsets share the error of HSE06's gap. In our tests on 13 compounds of Ru, Rh or Os without moments, to which it gave under 2.3 eV, HSE06's gap was always wider than the measured one, by 0.35 eV on average."], "caution": "Some of these results are doubtful; see the notes after them.", "structure": {"cell": {"a": 6.764}, "sites": [["Th", "4a", 0, 0, 0], ["Rh", "4c", 0.25, 0.25, 0.25], ["Bi", "4b", 0.5, 0.5, 0.5]], "relaxed_in": "r²SCAN+rVV10", "starting_structure": "a calculated one from the Alexandria database"}, "values": {"refractive_index_at_long_wavelengths": 4.29, "electronic_permittivity": 18.4, "refractive_index_at_589_nm": 5.28, "abbe_number": null, "onset_of_direct_absorption_at_1_per_μm_eV": 1.16, "onset_above_band_gap_eV": 0.14, "onset_of_direct_absorption_at_10_per_μm_eV": 1.62, "direct_absorption_at_589_nm_per_μm": 75, "efficiency_of_an_ideal_solar_cell_0.5_μm_thick_by_direct_absorption_percent": 27.9}, "ground_state": {"method": "r²SCAN+rVV10", "program": "dft", "energy_above_hull_meV_per_atom": 0, "magnetic_order": "none"}, "notes_on_the_results": {"notes": ["Every transition is moved up by 0.32 eV, which makes the least direct gap 1.08 eV, as in HSE06. The band gap in HSE06 is 1.02 eV, and without phonons nothing is absorbed between the two.", "The transition across r²SCAN+rVV10's least direct gap, at Γ, is allowed: its Kane energy 2|p|²/m is 5.81 eV, as a mean over polarisations. That is summed over the 3 transitions within about 0.03 eV of the lowest.", "Up to 8 eV, the mean ε₂, smoothed by 0.1 eV, has peaks of 33 at 2.1 eV, 20 at 3.8 eV and 21 at 4.4 eV.", "Light of 589 nm lies above the direct gap, so the index there is the real part of a complex one, which we haven't tested and which can change fast with the wavelength. The index doesn't rise from 656 nm to 486, where it is 6.35 and 2.72, so it has no Abbe number.", "Sunlight (AM1.5G) offers 47.1 mA/cm² above the band gap of 1.02 eV, of which a film 500 nm thick on a mirror, with no reflection at its front, absorbs 41.6 by direct transitions. With only the radiative loss of a perfect absorber with that gap, a film's efficiency would be 27.9%.", "Spin–orbit coupling, which is left out, narrows the least direct gap by 0.09 eV, and may move the onsets by as much.", "The remaining notes are on the crystal's structure and ground state.", "Spin–orbit coupling narrows the gap in r²SCAN+rVV10 little, if at all. In our tests on such compounds of Pb, Bi or Po, that gap was typically 20 to 30% narrower than HSE06's, which may itself be too wide."]}, "run_times": {"this_property": ["HSE06 single point with band energies (3 atoms, 6×6×6 k-mesh, bands at 2 k-points): 10 s on 16 vCPUs (Intel Xeon).", "r²SCAN+rVV10 single point with independent-particle optics (3 atoms, 432 k-points, 54 bands, k·p interpolation between the k-points): 11 s on 4 vCPUs (AMD EPYC).", "r²SCAN+rVV10 single point with independent-particle optics (3 atoms, 432 k-points, 1 k-point for the optics, 23 empty bands): 5 s on 4 vCPUs (AMD EPYC).", "Together these used 3.7 vCPU-minutes."]}}